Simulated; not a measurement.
{"formula": "Sr5Ga6O14", "space_group": "P2_1/c", "property": "vacancy", "of": {"defect": "Sr vacancy", "charge": 0}, "method": {"name": "r²SCAN supercell, relaxed in a fixed cell", "program": "dft", "known_error": "In 25 pure metals the vacancy's energy was 0.3 eV from the measured one on average and up to 1.1 eV off, and five vacancies other than O's in compounds with a gap were 0.2 to 1.1 eV too low; no alloy or metallic compound was checked, and of magnetic compounds only two oxides, whose O vacancies were 0.3 and 0.9 eV too high."}, "notes": ["Only the neutral defect was calculated, though in a crystal with a gap a charged one may cost less.", "An element's sites are numbered in the order in which the structure lists them.", "The remaining notes are on the crystal's structure and ground state.", "The measured crystal that matches it was made under high pressure, and may be only metastable at normal pressure.", "The gap in r²SCAN is typically 20 to 30% too narrow, by our tests."], "structure": {"cell": {"a": 8.156, "b": 8.191, "c": 10.894, "beta": 92.33}, "sites": [["Sr", "2a", 0, 0, 0], ["Sr", "4e", 0.1593, 0.09, 0.469], ["Sr", "4e", 0.4083, 0.7477, 0.0026], ["Ga", "4e", 0.1043, 0.7287, 0.7394], ["Ga", "4e", 0.2688, 0.0862, 0.753], ["Ga", "4e", 0.3867, 0.0598, 0.2122], ["O", "4e", 0.1015, 0.1816, 0.8377], ["O", "4e", 0.1058, 0.7208, 0.9056], ["O", "4e", 0.1633, 0.5774, 0.1618], ["O", "4e", 0.228, 0.5819, 0.6515], ["O", "4e", 0.3369, 0.2381, 0.6387], ["O", "4e", 0.4133, 0.0586, 0.3771], ["O", "4e", 0.4243, 0.0104, 0.8654]], "relaxed_in": "r²SCAN", "starting_structure": "a measured one from the Crystallography Open Database"}, "values": {"formation_energy_with_its_atom_put_in_its_element_eV": null, "element_as": null, "change_of_net_moment_muB": null}, "ground_state": {"method": "r²SCAN", "program": "dft", "energy_above_hull_meV_per_atom": 4, "magnetic_order": "none"}, "notes_on_the_results": {"notes": ["Its energy isn't settled. It changes the moments of atoms over 5.0 Å away by up to 0.7 μB, so either its own holes or electrons have settled far from it, or the whole supercell has turned magnetic. In a supercell of 100 atoms that repeats every 11.6 Å, the calculation gave 7.87 eV for the vacancy on Sr2, against fcc Sr (space group Fm-3m, ferromagnetic in r²SCAN, unlike the real metal; the moments lower that metal by about 8 meV per Sr atom). The cell's net moment changed by 2.00 μB. A lone vacancy's energy in this crystal may be very different, so nothing here counts as a value. A learned potential (PET-OMat) gave DFT its first guess. Four further starting structures for DFT, on one of the sites, had a new bond between two of the vacancy's anions. Those gave no clearly lower form."]}, "run_times": {"this_property": ["The learned potential PET-OMat, relaxations of a supercell with a vacancy (99 atoms, 3 defect positions): 96 s on 16 vCPUs (Intel Xeon).", "r²SCAN relaxation in a fixed cell, 11 runs (9 k-points): from 97 s (100 atoms, 7 steps) to 5.5 min (99 atoms, spin-polarised, 9 steps) on 16 vCPUs, summing to 36 min.", "r²SCAN single point, 20 runs: from 16 s (50 atoms, 24 k-points) to 2.7 min (99 atoms, 9 k-points, spin-polarised) on 16 vCPUs, summing to 36 min.", "Together these used 20 vCPU-hours.", "Its runs, timed or not, include those on the perfect crystal, but not any shared ones behind its element's energy."]}}